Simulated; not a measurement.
{"formula": "MnBr2Cl", "space_group": "Pnna", "property": "magnetic ordering temperature, exchange couplings and magnons", "method": {"name": "r²SCAN linear response, with a classical Monte Carlo", "program": "The DFT code and UppASD 6.0.2"}, "notes": ["The spins are turned slightly, with all the electrons free to relax, and the energy is mapped on E = −Σ J e·e over pairs of unit vectors, so a positive J favours parallel spins.", "The response leaves out the U with which the crystal was relaxed.", "The Curie–Weiss temperature is much rougher than an ordering temperature, and can have the wrong sign where couplings compete.", "A coupling's neighbours are the number of such pairs that an atom of its first site has, on average.", "The remaining notes are on the crystal's structure and ground state.", "r²SCAN+U+rVV10 can choose the wrong magnetic order, or give one to a crystal that really has none."], "caution": "Some of these results are doubtful; see the notes after them.", "structure": {"cell": {"a": 6.312, "b": 5.973, "c": 10.803}, "sites": [["Mn", "4c", 0.25, 0, 0.0971], ["Br", "8e", 0.0693, 0.2369, 0.9181], ["Cl", "4d", 0.0943, 0.25, 0.25]], "relaxed_in": "r²SCAN+U+rVV10 (U = 1.7 eV on Mn)", "starting_structure": "a calculated one from the Alexandria database"}, "values": {"curie_temperature_K": 102, "mean_field_temperature_K": 151, "curie_weiss_temperature_K": 151, "model_keeps_the_order": true, "magnon_bandwidth_meV": 36, "spin_wave_stiffness_meV_Å2": 99, "exchange_stiffness_pJ_per_m": 1.6, "mean_spins_with_what_they_induce_μB": {"Mn": 4.0}, "chief_couplings": [{"pair": "Mn–Mn", "distance_Å": 3.79, "neighbours": 2, "J_meV": 0.02}, {"pair": "Mn–Mn", "distance_Å": 4.45, "neighbours": 2, "J_meV": 13.6}, {"pair": "Mn–Mn", "distance_Å": 5.97, "neighbours": 2, "J_meV": -0.29}, {"pair": "Mn–Mn", "distance_Å": 6.93, "neighbours": 4, "J_meV": 0.41}, {"pair": "Mn–Mn", "distance_Å": 6.93, "neighbours": 4, "J_meV": 0.17}, {"pair": "Mn–Mn", "distance_Å": 7.07, "neighbours": 4, "J_meV": 0.4}, {"pair": "Mn–Mn", "distance_Å": 8.07, "neighbours": 2, "J_meV": 1.5}, {"pair": "Mn–Mn", "distance_Å": 8.69, "neighbours": 2, "J_meV": 1.4}, {"pair": "Mn–Mn", "distance_Å": 8.69, "neighbours": 2, "J_meV": -0.1}]}, "ground_state": {"method": "r²SCAN+U+rVV10", "program": "dft", "energy_above_hull_meV_per_atom": 111, "magnetic_order": "ferromagnetic"}, "notes_on_the_results": {"notes": ["An oxide or a halide without a gap is often a false metal, whose couplings can be far from the real crystal's.", "In this calculation it is a metal.", "All of one atom's couplings add up to: Mn +39.0 meV. The model fades them out between 12 and 24 Å, and each sum is of the faded ones, though the chief couplings are given whole.", "In the model this order is stable against every small turn, so no spiral, canting or other order lies lower.", "The magnons are from linear spin-wave theory without anisotropy. Their stiffness is the geometric mean of three principal values that run from 62 to 140 meV Å². The higher magnons would be broadened by the electrons' spin flips.", "The response is on a k-mesh of 216 points, with a smearing of 0.1 eV.", "A metal's distant couplings converge slowly. In our test on 142 metals of up to 16 atoms, by the force theorem, a k-mesh 1.5 times as fine, with the couplings faded out by 36 Å, changed the mean-field temperature by a median 1%. It changed those stiffnesses and magnon speeds that we would give as values by a median 3%, and one in ten by over 14%, and it reversed the order's stability against small turns in 9 of the metals.", "The remaining notes are on the crystal's structure and ground state.", "The crystal comes out as a metal with its U, which suits insulators: a U favours moments, and an order of charges or orbitals that would open a gap can be missed."]}, "run_times": {"this_property": ["r²SCAN single point (16 atoms, 36 k-points, spin-polarised, light settings): 60 s on 4 vCPUs (Intel Xeon).", "r²SCAN single point with exchange couplings (16 atoms, 216 k-points, spin-polarised): 12 min on 8 vCPUs (Intel Xeon).", "UppASD, classical Heisenberg Monte Carlo temperature scan with the model's ground state and spin waves (4 spins and 1,140 couplings per cell, supercells of some thousands of spins): 6.6 min on 2 vCPUs (AMD EPYC).", "Together these used 1.8 vCPU-hours."]}}